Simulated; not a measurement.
{"material": "TiN on c-BN(110)", "family": "contacts to nitride semiconductors", "design": {"semiconductor": "c-BN", "face": "(110)", "contact": "TiN"}, "name": "TiN on c-BN(110)", "semiconductor": "c-BN", "semiconductor_face": "(110)", "contact": "TiN", "contact_structure": "rock salt", "contact_space_group": "Fm-3m", "spin": "none, so any magnetic order is left out", "terminating_element": null, "segregated_element": null, "method": "Periodic cells of alternating semiconductor and contact, each with two interfaces and its own orientation of the contact, which takes the strain. The learned potential PET-MAD chose each cell's endings and arrangement. Our DFT code then relaxed all but the semiconductor's middle in r²SCAN (PAW, 480 eV). A barrier joins r²SCAN's Fermi level to the bulk's HSE06 band edges through the electrostatic potential in that middle, with spin–orbit coupling in the valence edge. It and the interface energy are means of the cell's two interfaces. The interface energy is against the bulk semiconductor and the strained contact, whose strain energy is the learned potential's, at the chemical potentials given, which are in the middle of any range that is left free, and against the pure element for any added atoms. That with no reservoir has each cell at the potentials that favour it least, of those that the two crystals allow. A relaxation has settled once its forces are under 0.12 eV/Å and the next step promises under 0.03 eV, or once they are under 0.35 eV/Å and two steps have gained under 0.03 eV.", "check_against_measurements": {"summary": "This method failed its comparison with measurements on such contacts. Against published electron barriers of 13 contacts on GaN and AlN, it was 1.16 eV off (root mean square), though studies of n-type and p-type layers differ by more than that among themselves. Within one study, the difference between two contacts was 1.00 eV off, which is worse than the 0.42 eV of predicting none. AlGaN₂, BN, most compounds and interface energies are unchecked. That comparison came before the search was made to favour stoichiometric faces, and a rerun of most of its cases was still worse than predicting none. The calculated gaps of GaN and AlN are 3.15 and 5.61 eV, against a measured 3.43 (Liu et al., MRS Proceedings) and 6.02 (Physical Review B 82, 075208, 2010). So these values are this method's, and aren't known to be a real contact's.", "properties": {}}, "notes": ["every interface is clean and at 0 K; the search lets the outer 3 to 4 Å of each crystal mix, which for a reactive metal can take up most or all of the contact, as that may be only 11 Å thick", "the search is short and can miss the lowest arrangement, and the barriers have no image lowering or band bending", "the k-mesh is shifted to leave out the zone's centre, so states at a band's very edge aren't sampled; a negative barrier means that the Fermi level lies in the band, and its size is rough", "VASP supplied the band edges' small steps from the k-mesh to the true extrema, and the spin–orbit shift"], "electron_barrier_eV": 2.99, "hole_barrier_eV": 2.79, "hse06_band_gap_eV": 5.78, "interface_energy_J_per_m2": 4.12, "interface_energy_with_no_reservoir_J_per_m2": 4.45, "values_are": "means over the cells", "cells_without_a_result": 0, "barrier_standard_error_eV": 0.2, "barrier_standard_error_is": "from the difference between a cell's two interfaces", "chemical_potentials_against_the_elements_eV": {"B": -1.32, "N": -1.32, "Ti": -2.58}, "cells": [{"contact_face": "(110)", "contact_strains_percent": [-1.4, -1.4], "area_angstrom2": 36.9, "formula": "B52N77Ti25", "electron_barrier_eV": 3.11, "hole_barrier_eV": 2.68, "interface_energy_J_per_m2": 4.3, "k_mesh": [6, 4, 1], "largest_force_eV_per_angstrom": 0.255, "relaxation_settled": true, "thickest_mixed_layer_angstrom": 0.0, "contact_atoms": 50, "contact_atoms_over_3.6_angstrom_from_the_semiconductors": 32, "structure_from_the_learned_potential": {"lattice_angstrom": [[5.11, 0.0, 0.0], [0.0, 7.227, 0.0], [-1.713, -1.198, 30.821]], "species": ["N", "Ti", "N", "N", "Ti", "Ti", "Ti", "N", "Ti", "Ti", "N", "N", "Ti", "Ti", "N", "N", "B", "B", "N", "N", "N", "N", "B", "B", "B", "N", "B", "N", "N", "B", "B", "N", "B", "B", "N", "N", "N", "N", "B", "B", "N", "N", "N", "N", "B", "B", "B", "B", "N", "N", "N", "N", "B", "B", "B", "B", "N", "N", "N", "N", "B", "B", "B", "B", "N", "N", "N", "N", "B", "B", "B", "B", "N", "N", "N", "N", "B", "B", "B", "B", "N", "N", "N", "N", "B", "B", "B", "B", "N", "B", "N", "N", "B", "B", "B", "N", "B", "B", "N", "N", "N", "N", "B", "B", "N", "B", "B", "N", "B", "N", "B", "N", "B", "B", "N", "N", "N", "N", "B", "B", "N", "N", "Ti", "Ti", "N", "N", "Ti", "Ti", "N", "Ti", "Ti", "Ti", "N", "N", "Ti", "N", "N", "N", "N", "Ti", "Ti", "Ti", "N", "N", "N", "Ti", "Ti", "Ti", "N", "N", "N", "Ti", "Ti", "Ti"], "cartesian_positions_angstrom": [[3.16, 6.26, -11.75], [3.231, 2.613, -11.751], [4.897, 3.858, -11.758], [1.486, 1.425, -11.748], [4.834, 0.255, -11.724], [1.46, 5.076, -11.662], [0.694, 2.599, -10.326], [2.306, 3.789, -10.347], [2.288, 0.285, -10.258], [4.016, 5.054, -10.277], [0.628, 6.296, -10.21], [4.043, 1.465, -10.176], [3.239, 2.857, -8.803], [4.983, 0.219, -8.792], [1.415, 1.396, -8.674], [3.848, 4.772, -8.45], [1.272, 1.884, -7.116], [3.821, 5.432, -7.078], [5.076, 2.678, -7.018], [2.557, 6.291, -7.007], [0.011, 6.329, -7.014], [2.556, 2.687, -6.932], [3.844, 1.904, -6.784], [1.301, 5.636, -6.785], [5.089, 3.631, -5.784], [1.276, 0.893, -5.793], [2.55, -0.012, -5.772], [1.272, 4.512, -5.779], [3.833, 4.516, -5.763], [2.568, 3.635, -5.739], [0.006, 0.002, -5.737], [3.83, 0.862, -5.717], [1.28, 1.803, -4.485], [3.839, 5.42, -4.48], [0.003, 2.712, -4.483], [2.552, 6.315, -4.463], [0.009, 6.322, -4.466], [2.555, 2.713, -4.458], [1.279, 5.428, -4.441], [3.836, 1.812, -4.435], [3.832, 4.517, -3.194], [3.832, 0.903, -3.194], [1.278, 4.517, -3.194], [1.278, 0.903, -3.194], [0.0, 0.0, -3.194], [0.0, 3.613, -3.194], [2.555, 0.0, -3.194], [2.555, 3.613, -3.194], [0.0, 6.323, -1.916], [0.0, 2.71, -1.916], [2.555, 6.323, -1.916], [2.555, 2.71, -1.916], [1.278, 1.807, -1.916], [1.278, 5.42, -1.916], [3.832, 1.807, -1.916], [3.832, 5.42, -1.916], [1.278, 0.903, -0.639], [1.278, 4.517, -0.639], [3.832, 0.903, -0.639], [3.832, 4.517, -0.639], [2.555, 3.613, -0.639], [2.555, 7.227, -0.639], [5.11, 3.613, -0.639], [5.11, 7.227, -0.639], [2.555, 2.71, 0.639], [2.555, 6.323, 0.639], [0.0, 2.71, 0.639], [0.0, 6.323, 0.639], [3.832, 5.42, 0.639], [3.832, 1.807, 0.639], [1.278, 5.42, 0.639], [1.278, 1.807, 0.639], [3.832, 4.517, 1.916], [3.832, 0.903, 1.916], [1.278, 4.517, 1.916], [1.278, 0.903, 1.916], [0.0, 0.0, 1.916], [0.0, 3.613, 1.916], [2.555, 0.0, 1.916], [2.555, 3.613, 1.916], [0.0, 6.323, 3.194], [0.0, 2.71, 3.194], [2.555, 6.323, 3.194], [2.555, 2.71, 3.194], [1.278, 1.807, 3.194], [1.278, 5.42, 3.194], [3.832, 1.807, 3.194], [3.832, 5.42, 3.194], [3.835, 4.512, 4.466], [2.563, 0.001, 4.459], [3.836, 0.906, 4.479], [1.278, 0.892, 4.468], [0.007, 3.613, 4.464], [2.553, 3.612, 4.467], [5.108, -0.002, 4.469], [1.278, 4.516, 4.479], [3.836, 5.427, 5.709], [1.275, 1.811, 5.712], [2.558, 6.332, 5.729], [0.004, 2.708, 5.733], [2.544, 2.706, 5.738], [0.004, 6.325, 5.751], [3.83, 1.81, 5.755], [1.284, 5.424, 5.76], [3.836, 4.483, 6.997], [0.01, 3.609, 7.002], [2.567, 0.023, 7.004], [3.84, 0.899, 7.038], [2.552, 3.612, 7.039], [1.275, 4.508, 7.058], [5.095, 0.01, 7.053], [1.271, 0.898, 7.055], [3.853, 5.517, 8.065], [1.305, 2.029, 8.054], [2.566, 6.292, 8.189], [2.563, 2.674, 8.264], [5.081, 6.284, 8.28], [0.012, 2.709, 8.281], [3.826, 1.818, 8.351], [1.276, 5.499, 8.379], [3.852, 1.15, 9.716], [1.408, 5.01, 9.938], [4.97, 3.834, 10.056], [3.226, 6.468, 10.07], [4.033, 5.082, 11.44], [0.616, 2.685, 11.475], [4.004, 1.446, 11.541], [2.276, 3.9, 11.518], [2.291, 0.185, 11.606], [0.684, 6.215, 11.585], [1.448, 1.466, 12.928], [4.823, 3.871, 12.99], [1.474, 5.043, 13.01], [4.884, 0.252, 13.019], [3.218, 6.232, 13.011], [3.147, 2.654, 13.016], [0.611, 2.656, 14.514], [2.318, 0.24, 14.514], [4.024, 5.053, 14.551], [4.017, 1.453, 14.522], [0.612, 6.26, 14.521], [2.319, 3.854, 14.518], [3.168, 2.651, 16.043], [4.877, 0.239, 16.035], [1.464, 5.058, 16.047], [1.467, 1.447, 16.036], [3.171, 6.262, 16.045], [4.868, 3.857, 16.046], [0.614, 2.65, 17.567], [2.323, 0.236, 17.529], [4.019, 5.065, 17.575], [4.02, 1.444, 17.556], [0.616, 6.265, 17.574], [2.315, 3.858, 17.563]]}, "structure_relaxed_in_r2scan": {"lattice_angstrom": [[5.11, 0.0, 0.0], [0.0, 7.227, 0.0], [-1.692, -1.211, 30.789]], "species": ["N", "Ti", "N", "N", "Ti", "Ti", "Ti", "N", "Ti", "Ti", "N", "N", "Ti", "Ti", "N", "N", "B", "B", "N", "N", "N", "N", "B", "B", "B", "N", "B", "N", "N", "B", "B", "N", "B", "B", "N", "N", "N", "N", "B", "B", "N", "N", "N", "N", "B", "B", "B", "B", "N", "N", "N", "N", "B", "B", "B", "B", "N", "N", "N", "N", "B", "B", "B", "B", "N", "N", "N", "N", "B", "B", "B", "B", "N", "N", "N", "N", "B", "B", "B", "B", "N", "N", "N", "N", "B", "B", "B", "B", "N", "B", "N", "N", "B", "B", "B", "N", "B", "B", "N", "N", "N", "N", "B", "B", "N", "B", "B", "N", "B", "N", "B", "N", "B", "B", "N", "N", "N", "N", "B", "B", "N", "N", "Ti", "Ti", "N", "N", "Ti", "Ti", "N", "Ti", "Ti", "Ti", "N", "N", "Ti", "N", "N", "N", "N", "Ti", "Ti", "Ti", "N", "N", "N", "Ti", "Ti", "Ti", "N", "N", "N", "Ti", "Ti", "Ti"], "cartesian_positions_angstrom": [[3.088, 6.304, -11.739], [3.148, 2.638, -11.739], [4.815, 3.905, -11.731], [1.406, 1.471, -11.708], [4.75, 0.312, -11.728], [1.383, 5.123, -11.668], [0.582, 2.631, -10.295], [2.219, 3.844, -10.339], [2.255, 0.299, -10.22], [3.932, 5.11, -10.289], [0.546, 6.325, -10.221], [3.962, 1.514, -10.113], [3.082, 2.932, -8.857], [4.939, 0.169, -8.822], [1.369, 1.411, -8.658], [3.844, 4.705, -8.439], [1.272, 1.867, -7.096], [3.83, 5.425, -7.101], [5.071, 2.646, -6.998], [2.566, 6.301, -7.028], [0.021, 6.323, -7.021], [2.568, 2.677, -6.927], [3.844, 1.967, -6.705], [1.311, 5.639, -6.812], [5.092, 3.633, -5.786], [1.278, 0.89, -5.785], [2.545, -0.01, -5.787], [1.273, 4.52, -5.788], [3.837, 4.518, -5.764], [2.563, 3.648, -5.746], [0.012, 0.005, -5.753], [3.828, 0.867, -5.738], [1.277, 1.807, -4.489], [3.832, 5.419, -4.483], [0.003, 2.715, -4.469], [2.554, 6.321, -4.464], [0.002, 6.323, -4.466], [2.553, 2.718, -4.459], [1.278, 5.433, -4.448], [3.834, 1.821, -4.432], [3.832, 4.517, -3.194], [3.832, 0.903, -3.194], [1.278, 4.517, -3.194], [1.278, 0.903, -3.194], [0.0, 0.0, -3.194], [0.0, 3.613, -3.194], [2.555, 0.0, -3.194], [2.555, 3.613, -3.194], [0.0, 6.323, -1.916], [0.0, 2.71, -1.916], [2.555, 6.323, -1.916], [2.555, 2.71, -1.916], [1.278, 1.807, -1.916], [1.278, 5.42, -1.916], [3.832, 1.807, -1.916], [3.832, 5.42, -1.916], [1.278, 0.903, -0.639], [1.278, 4.517, -0.639], [3.832, 0.903, -0.639], [3.832, 4.517, -0.639], [2.555, 3.613, -0.639], [2.555, 7.227, -0.639], [5.11, 3.613, -0.639], [5.11, 7.227, -0.639], [2.555, 2.71, 0.639], [2.555, 6.323, 0.639], [0.0, 2.71, 0.639], [0.0, 6.323, 0.639], [3.832, 5.42, 0.639], [3.832, 1.807, 0.639], [1.278, 5.42, 0.639], [1.278, 1.807, 0.639], [3.832, 4.517, 1.916], [3.832, 0.903, 1.916], [1.278, 4.517, 1.916], [1.278, 0.903, 1.916], [0.0, 0.0, 1.916], [0.0, 3.613, 1.916], [2.555, 0.0, 1.916], [2.555, 3.613, 1.916], [0.0, 6.323, 3.194], [0.0, 2.71, 3.194], [2.555, 6.323, 3.194], [2.555, 2.71, 3.194], [1.278, 1.807, 3.194], [1.278, 5.42, 3.194], [3.832, 1.807, 3.194], [3.832, 5.42, 3.194], [3.836, 4.519, 4.468], [2.555, 0.006, 4.463], [3.836, 0.905, 4.475], [1.277, 0.909, 4.479], [0.004, 3.613, 4.469], [2.553, 3.616, 4.47], [5.112, 0.003, 4.47], [1.276, 4.519, 4.48], [3.833, 5.436, 5.711], [1.273, 1.826, 5.732], [2.554, 6.338, 5.733], [-0.004, 2.715, 5.745], [2.549, 2.716, 5.743], [0.004, 6.328, 5.745], [3.826, 1.809, 5.763], [1.281, 5.424, 5.769], [3.83, 4.479, 7.015], [0.011, 3.616, 7.036], [2.56, 0.032, 7.026], [3.833, 0.903, 7.043], [2.542, 3.607, 7.068], [1.274, 4.506, 7.063], [5.087, 0.016, 7.065], [1.268, 0.903, 7.066], [3.842, 5.576, 7.986], [1.308, 2.023, 8.09], [2.567, 6.289, 8.208], [2.562, 2.686, 8.303], [5.067, 6.257, 8.283], [0.018, 2.708, 8.302], [3.826, 1.812, 8.38], [1.271, 5.479, 8.377], [3.846, 1.099, 9.719], [1.375, 5.019, 9.94], [4.954, 3.774, 10.104], [3.098, 6.539, 10.137], [3.972, 5.117, 11.396], [0.561, 2.702, 11.503], [3.947, 1.485, 11.569], [2.264, 3.912, 11.513], [2.232, 0.222, 11.622], [0.588, 6.239, 11.57], [1.398, 1.496, 12.949], [4.76, 3.92, 12.997], [1.413, 5.072, 12.989], [4.822, 0.288, 13.011], [3.157, 6.246, 13.029], [3.097, 2.687, 13.026], [0.548, 2.678, 14.522], [2.26, 0.267, 14.524], [3.963, 5.087, 14.552], [3.964, 1.472, 14.502], [0.548, 6.3, 14.514], [2.26, 3.874, 14.524], [3.105, 2.682, 16.033], [4.813, 0.266, 16.022], [1.401, 5.09, 16.05], [1.416, 1.468, 16.054], [3.108, 6.287, 16.052], [4.809, 3.885, 16.006], [0.559, 2.677, 17.547], [2.26, 0.266, 17.518], [3.951, 5.088, 17.547], [3.96, 1.49, 17.531], [0.554, 6.29, 17.564], [2.254, 3.869, 17.575]]}}, {"contact_face": "(111)", "contact_strains_percent": [-1.4, -3.4], "area_angstrom2": 36.9, "formula": "B55N81Ti26", "electron_barrier_eV": 3.14, "hole_barrier_eV": 2.64, "interface_energy_J_per_m2": 4.08, "rough_electron_barriers_at_the_semiconductors_upper_and_lower_faces_from_the_field_in_its_middle_eV": [2.35, 3.93], "k_mesh": [6, 4, 1], "largest_force_eV_per_angstrom": 0.328, "relaxation_settled": true, "thickest_mixed_layer_angstrom": 0.0, "contact_atoms": 51, "contact_atoms_over_3.6_angstrom_from_the_semiconductors": 35, "structure_from_the_learned_potential": {"lattice_angstrom": [[-5.11, 0.0, 0.0], [-2.555, -7.227, 0.0], [2.897, 3.428, 32.268]], "species": ["Ti", "Ti", "Ti", "Ti", "Ti", "N", "N", "N", "N", "N", "Ti", "Ti", "Ti", "N", "N", "N", "N", "B", "B", "B", "N", "N", "B", "B", "B", "B", "N", "N", "B", "N", "N", "B", "N", "B", "B", "N", "B", "B", "N", "B", "N", "B", "N", "N", "N", "N", "N", "N", "B", "B", "B", "B", "N", "N", "N", "N", "B", "B", "B", "B", "N", "N", "N", "N", "B", "B", "B", "B", "N", "N", "N", "N", "B", "B", "B", "B", "N", "N", "N", "N", "B", "B", "B", "B", "N", "N", "N", "N", "B", "B", "B", "B", "B", "B", "N", "B", "B", "N", "N", "N", "B", "B", "B", "B", "N", "N", "N", "N", "N", "B", "N", "B", "B", "B", "N", "N", "B", "B", "B", "B", "N", "N", "N", "N", "Ti", "Ti", "Ti", "N", "N", "N", "N", "N", "Ti", "Ti", "Ti", "Ti", "Ti", "N", "N", "N", "N", "N", "Ti", "Ti", "Ti", "Ti", "Ti", "N", "N", "N", "N", "N", "Ti", "Ti", "Ti", "Ti", "Ti", "N", "N", "N", "N", "N"], "cartesian_positions_angstrom": [[-6.023, -3.93, -12.351], [-0.898, -0.962, -12.304], [-3.41, -5.294, -12.312], [-5.97, -6.843, -12.299], [-3.374, -2.44, -12.224], [-1.674, -2.459, -11.192], [-4.319, -3.894, -11.125], [-4.244, -6.746, -11.103], [-6.834, -5.384, -11.056], [-4.319, -0.99, -11.005], [-5.207, -2.504, -10.032], [-5.126, -5.38, -9.976], [-2.545, -6.716, -9.849], [-6.292, -6.261, -8.417], [-3.927, -6.235, -8.414], [-3.852, -2.742, -8.288], [-1.263, -2.74, -8.269], [-5.108, -3.589, -8.116], [-5.105, -7.009, -8.068], [-2.561, -3.384, -8.07], [-2.553, -4.52, -7.087], [-2.555, -0.89, -7.065], [-3.819, -5.431, -7.064], [-6.397, -5.435, -7.061], [-3.879, -1.756, -7.037], [-1.235, -1.753, -7.02], [-5.114, -4.542, -6.964], [-5.11, -0.965, -6.963], [-5.111, -0.04, -5.782], [-6.399, -6.329, -5.772], [-3.827, -6.331, -5.77], [-5.112, -7.215, -5.736], [-3.82, -2.714, -5.735], [-5.108, -3.606, -5.7], [-2.553, -3.597, -5.709], [-1.288, -2.716, -5.731], [-6.389, -5.427, -4.471], [-3.828, -5.426, -4.472], [-2.554, -0.889, -4.475], [-3.833, -1.797, -4.46], [-2.553, -4.515, -4.476], [-1.275, -1.799, -4.46], [-5.11, -4.518, -4.459], [-5.112, -0.901, -4.453], [-6.387, -6.323, -3.194], [-3.832, -6.323, -3.194], [-3.832, -2.71, -3.194], [-1.278, -2.71, -3.194], [-5.11, -3.613, -3.194], [-2.555, -3.613, -3.194], [-2.555, 0.0, -3.194], [0.0, 0.0, -3.194], [-5.11, -4.517, -1.916], [-2.555, -4.517, -1.916], [-2.555, -0.903, -1.916], [-5.11, -0.903, -1.916], [-3.832, -1.807, -1.916], [-1.278, -1.807, -1.916], [-3.832, -5.42, -1.916], [-6.387, -5.42, -1.916], [-3.832, -2.71, -0.639], [-1.278, -2.71, -0.639], [-3.832, -6.323, -0.639], [-6.387, -6.323, -0.639], [-2.555, 0.0, -0.639], [0.0, 0.0, -0.639], [-2.555, -3.613, -0.639], [-5.11, -3.613, -0.639], [-2.555, -0.903, 0.639], [-5.11, -0.903, 0.639], [-2.555, -4.517, 0.639], [-5.11, -4.517, 0.639], [-3.832, -5.42, 0.639], [-6.387, -5.42, 0.639], [-1.278, -1.807, 0.639], [-3.832, -1.807, 0.639], [-3.832, -6.323, 1.916], [-6.387, -6.323, 1.916], [-1.278, -2.71, 1.916], [-3.832, -2.71, 1.916], [-2.555, -3.613, 1.916], [-5.11, -3.613, 1.916], [0.0, 0.0, 1.916], [-2.555, 0.0, 1.916], [-2.555, -4.517, 3.194], [-5.11, -4.517, 3.194], [-5.11, -0.903, 3.194], [-2.555, -0.903, 3.194], [-1.278, -1.807, 3.194], [-3.832, -1.807, 3.194], [-6.387, -5.42, 3.194], [-3.832, -5.42, 3.194], [-2.557, -7.229, 4.455], [-5.106, -7.232, 4.453], [-3.836, -6.326, 4.467], [-2.549, -3.617, 4.457], [-5.111, -3.617, 4.456], [-1.275, -2.713, 4.465], [-6.385, -6.326, 4.472], [-3.832, -2.719, 4.478], [-6.387, -5.414, 5.713], [-3.835, -5.433, 5.723], [-3.832, -1.806, 5.712], [-1.275, -1.823, 5.723], [-5.106, -0.918, 5.742], [-2.558, -0.919, 5.742], [-2.565, -4.526, 5.754], [-5.103, -4.522, 5.756], [-3.835, -6.362, 6.997], [-2.571, -7.245, 7.021], [-1.278, -2.754, 7.012], [-5.102, -7.24, 7.023], [-2.559, -3.62, 7.037], [-5.108, -3.619, 7.045], [-6.395, -6.347, 7.05], [-3.833, -2.731, 7.097], [-6.39, -5.272, 8.066], [-3.827, -1.583, 8.088], [-3.821, -5.485, 8.224], [-1.275, -1.808, 8.219], [-5.119, -0.928, 8.288], [-2.54, -0.929, 8.29], [-2.537, -4.565, 8.342], [-5.131, -4.584, 8.357], [-1.211, -0.453, 10.066], [-1.281, -3.399, 10.142], [-3.836, -4.805, 10.22], [-2.12, -1.913, 11.212], [-4.695, -6.257, 11.227], [-4.768, -3.364, 11.23], [-2.177, -4.778, 11.281], [-4.789, -0.466, 11.297], [-3.066, -0.469, 12.338], [-3.062, -3.304, 12.462], [-5.562, -1.927, 12.473], [-5.621, -4.846, 12.482], [-3.0, -6.236, 12.491], [-3.888, -1.889, 13.714], [-1.347, -0.468, 13.71], [-6.436, -6.271, 13.722], [-3.896, -4.791, 13.723], [-1.346, -3.361, 13.72], [-2.202, -4.803, 14.955], [-4.757, -3.354, 14.952], [-2.204, -1.912, 14.951], [-4.753, -0.465, 14.951], [-4.757, -6.244, 14.952], [-3.057, -3.356, 16.211], [-5.614, -1.913, 16.208], [-3.056, -0.464, 16.21], [-3.063, -6.249, 16.21], [-5.611, -4.801, 16.213], [-6.481, -6.244, 17.472], [-3.916, -4.799, 17.475], [-1.361, -3.359, 17.482], [-3.919, -1.913, 17.474], [-1.361, -0.469, 17.469], [-2.224, -4.815, 18.707], [-4.771, -3.35, 18.708], [-2.22, -1.926, 18.7], [-4.79, -0.449, 18.695], [-4.775, -6.246, 18.705]]}, "structure_relaxed_in_r2scan": {"lattice_angstrom": [[-5.11, 0.0, 0.0], [-2.555, -7.227, 0.0], [2.899, 3.406, 32.236]], "species": ["Ti", "Ti", "Ti", "Ti", "Ti", "N", "N", "N", "N", "N", "Ti", "Ti", "Ti", "N", "N", "N", "N", "B", "B", "B", "N", "N", "B", "B", "B", "B", "N", "N", "B", "N", "N", "B", "N", "B", "B", "N", "B", "B", "N", "B", "N", "B", "N", "N", "N", "N", "N", "N", "B", "B", "B", "B", "N", "N", "N", "N", "B", "B", "B", "B", "N", "N", "N", "N", "B", "B", "B", "B", "N", "N", "N", "N", "B", "B", "B", "B", "N", "N", "N", "N", "B", "B", "B", "B", "N", "N", "N", "N", "B", "B", "B", "B", "B", "B", "N", "B", "B", "N", "N", "N", "B", "B", "B", "B", "N", "N", "N", "N", "N", "B", "N", "B", "B", "B", "N", "N", "B", "B", "B", "B", "N", "N", "N", "N", "Ti", "Ti", "Ti", "N", "N", "N", "N", "N", "Ti", "Ti", "Ti", "Ti", "Ti", "N", "N", "N", "N", "N", "Ti", "Ti", "Ti", "Ti", "Ti", "N", "N", "N", "N", "N", "Ti", "Ti", "Ti", "Ti", "Ti", "N", "N", "N", "N", "N"], "cartesian_positions_angstrom": [[-6.024, -3.923, -12.332], [-0.901, -0.936, -12.282], [-3.378, -5.247, -12.269], [-5.933, -6.822, -12.263], [-3.383, -2.392, -12.196], [-1.645, -2.425, -11.206], [-4.313, -3.858, -11.097], [-4.22, -6.704, -11.103], [-6.818, -5.346, -11.05], [-4.325, -0.959, -10.985], [-5.2, -2.482, -10.032], [-5.124, -5.358, -9.949], [-2.536, -6.668, -9.835], [-6.282, -6.232, -8.411], [-3.929, -6.207, -8.413], [-3.852, -2.748, -8.283], [-1.272, -2.741, -8.266], [-5.114, -3.583, -8.132], [-5.099, -6.994, -8.072], [-2.566, -3.391, -8.063], [-2.551, -4.515, -7.065], [-2.556, -0.859, -7.058], [-3.818, -5.408, -7.06], [-6.393, -5.41, -7.057], [-3.884, -1.74, -7.055], [-1.239, -1.737, -7.044], [-5.109, -4.528, -6.98], [-5.118, -0.934, -6.988], [-5.109, -0.02, -5.802], [-6.394, -6.316, -5.77], [-3.823, -6.317, -5.771], [-5.109, -7.201, -5.738], [-3.824, -2.712, -5.732], [-5.11, -3.596, -5.72], [-2.553, -3.583, -5.715], [-1.285, -2.706, -5.728], [-6.389, -5.422, -4.482], [-3.825, -5.424, -4.484], [-2.554, -0.895, -4.469], [-3.835, -1.803, -4.475], [-2.552, -4.518, -4.472], [-1.273, -1.801, -4.469], [-5.107, -4.519, -4.466], [-5.108, -0.899, -4.461], [-6.387, -6.323, -3.194], [-3.832, -6.323, -3.194], [-3.832, -2.71, -3.194], [-1.278, -2.71, -3.194], [-5.11, -3.613, -3.194], [-2.555, -3.613, -3.194], [-2.555, 0.0, -3.194], [0.0, 0.0, -3.194], [-5.11, -4.517, -1.916], [-2.555, -4.517, -1.916], [-2.555, -0.903, -1.916], [-5.11, -0.903, -1.916], [-3.832, -1.807, -1.916], [-1.278, -1.807, -1.916], [-3.832, -5.42, -1.916], [-6.387, -5.42, -1.916], [-3.832, -2.71, -0.639], [-1.278, -2.71, -0.639], [-3.832, -6.323, -0.639], [-6.387, -6.323, -0.639], [-2.555, 0.0, -0.639], [0.0, 0.0, -0.639], [-2.555, -3.613, -0.639], [-5.11, -3.613, -0.639], [-2.555, -0.903, 0.639], [-5.11, -0.903, 0.639], [-2.555, -4.517, 0.639], [-5.11, -4.517, 0.639], [-3.832, -5.42, 0.639], [-6.387, -5.42, 0.639], [-1.278, -1.807, 0.639], [-3.832, -1.807, 0.639], [-3.832, -6.323, 1.916], [-6.387, -6.323, 1.916], [-1.278, -2.71, 1.916], [-3.832, -2.71, 1.916], [-2.555, -3.613, 1.916], [-5.11, -3.613, 1.916], [0.0, 0.0, 1.916], [-2.555, 0.0, 1.916], [-2.555, -4.517, 3.194], [-5.11, -4.517, 3.194], [-5.11, -0.903, 3.194], [-2.555, -0.903, 3.194], [-1.278, -1.807, 3.194], [-3.832, -1.807, 3.194], [-6.387, -5.42, 3.194], [-3.832, -5.42, 3.194], [-2.558, -7.227, 4.462], [-5.105, -7.231, 4.469], [-3.833, -6.326, 4.468], [-2.554, -3.616, 4.47], [-5.115, -3.618, 4.47], [-1.277, -2.716, 4.467], [-6.385, -6.327, 4.471], [-3.837, -2.722, 4.472], [-6.385, -5.41, 5.728], [-3.835, -5.426, 5.74], [-3.835, -1.799, 5.719], [-1.277, -1.811, 5.739], [-5.105, -0.901, 5.739], [-2.562, -0.913, 5.736], [-2.561, -4.517, 5.752], [-5.103, -4.514, 5.755], [-3.83, -6.353, 7.012], [-2.564, -7.228, 7.036], [-1.277, -2.743, 7.021], [-5.096, -7.245, 7.041], [-2.561, -3.606, 7.052], [-5.104, -3.608, 7.058], [-6.384, -6.334, 7.038], [-3.832, -2.712, 7.076], [-6.388, -5.262, 8.073], [-3.824, -1.582, 8.104], [-3.829, -5.495, 8.255], [-1.274, -1.82, 8.27], [-5.117, -0.923, 8.272], [-2.543, -0.93, 8.289], [-2.547, -4.554, 8.321], [-5.12, -4.575, 8.341], [-1.173, -0.438, 10.098], [-1.29, -3.349, 10.174], [-3.832, -4.793, 10.251], [-2.105, -1.892, 11.22], [-4.668, -6.25, 11.243], [-4.764, -3.35, 11.241], [-2.174, -4.772, 11.281], [-4.792, -0.446, 11.335], [-3.038, -0.466, 12.354], [-3.081, -3.277, 12.471], [-5.54, -1.924, 12.492], [-5.636, -4.846, 12.486], [-2.982, -6.195, 12.513], [-3.883, -1.87, 13.744], [-1.338, -0.457, 13.726], [-6.432, -6.255, 13.746], [-3.898, -4.785, 13.745], [-1.333, -3.343, 13.736], [-2.194, -4.771, 14.997], [-4.724, -3.358, 14.978], [-2.211, -1.915, 14.976], [-4.751, -0.448, 14.937], [-4.77, -6.241, 14.969], [-3.041, -3.346, 16.218], [-5.603, -1.9, 16.203], [-3.041, -0.447, 16.216], [-3.052, -6.244, 16.204], [-5.592, -4.787, 16.222], [-6.455, -6.24, 17.482], [-3.878, -4.777, 17.45], [-1.361, -3.334, 17.468], [-3.889, -1.913, 17.426], [-1.313, -0.447, 17.467], [-2.208, -4.808, 18.689], [-4.76, -3.344, 18.703], [-2.195, -1.903, 18.684], [-4.769, -0.447, 18.679], [-4.751, -6.23, 18.692]]}}, {"contact_face": "(111)", "contact_strains_percent": [3.5, -1.4], "area_angstrom2": 55.4, "formula": "B96N131Ti42", "electron_barrier_eV": 3.16, "hole_barrier_eV": 2.62, "interface_energy_J_per_m2": 4.23, "k_mesh": [6, 4, 1], "largest_force_eV_per_angstrom": 0.246, "relaxation_settled": true, "thickest_mixed_layer_angstrom": 0.0, "contact_atoms": 77, "contact_atoms_over_3.6_angstrom_from_the_semiconductors": 49, "structure_from_the_learned_potential": {"lattice_angstrom": [[-5.11, 0.0, 0.0], [-2.555, -10.84, 0.0], [0.647, 3.064, 34.908]], "species": ["Ti", "Ti", "Ti", "Ti", "Ti", "Ti", "Ti", "N", "N", "N", "N", "N", "N", "N", "Ti", "Ti", "Ti", "Ti", "Ti", "Ti", "Ti", "N", "N", "N", "B", "B", "N", "B", "B", "B", "B", "N", "N", "B", "N", "B", "N", "B", "N", "B", "N", "N", "N", "B", "B", "N", "N", "B", "B", "N", "N", "N", "B", "B", "B", "N", "B", "B", "B", "N", "B", "N", "B", "N", "B", "B", "N", "N", "N", "N", "B", "B", "B", "B", "B", "B", "N", "N", "N", "N", "N", "N", "N", "N", "N", "N", "N", "B", "B", "B", "B", "B", "B", "N", "N", "N", "N", "N", "N", "B", "B", "B", "B", "B", "B", "N", "N", "N", "N", "N", "N", "B", "B", "B", "B", "B", "B", "N", "N", "N", "N", "N", "N", "B", "B", "B", "B", "B", "B", "N", "N", "N", "N", "N", "N", "B", "B", "B", "B", "B", "B", "N", "N", "N", "N", "N", "N", "B", "B", "B", "B", "B", "B", "N", "B", "N", "N", "N", "N", "N", "B", "B", "B", "B", "B", "N", "N", "B", "N", "N", "N", "B", "N", "B", "B", "B", "B", "N", "B", "B", "N", "B", "B", "N", "B", "N", "B", "N", "N", "B", "N", "N", "B", "B", "B", "N", "N", "N", "B", "N", "B", "N", "B", "B", "N", "B", "B", "N", "B", "B", "N", "N", "N", "Ti", "Ti", "Ti", "Ti", "Ti", "Ti", "Ti", "N", "N", "N", "N", "N", "N", "N", "Ti", "Ti", "Ti", "Ti", "Ti", "Ti", "Ti", "N", "N", "N", "N", "N", "N", "N", "Ti", "Ti", "Ti", "Ti", "Ti", "Ti", "Ti", "N", "N", "N", "N", "N", "N", "N", "Ti", "Ti", "Ti", "Ti", "Ti", "Ti", "Ti", "N", "N", "N", "N", "N", "N", "N"], "cartesian_positions_angstrom": [[-0.927, -1.965, -13.832], [-3.496, -9.712, -13.805], [-3.467, -0.396, -13.807], [-3.478, -3.516, -13.778], [-6.017, -5.062, -13.772], [-6.014, -8.144, -13.771], [-3.497, -6.618, -13.761], [-4.324, -1.943, -12.682], [-6.863, -9.732, -12.653], [-1.746, -6.637, -12.589], [-1.75, -0.396, -12.579], [-1.755, -3.501, -12.564], [-4.329, -5.026, -12.554], [-4.322, -8.146, -12.542], [-2.586, -1.916, -11.504], [-2.566, -5.123, -11.492], [-2.573, -8.262, -11.479], [-5.132, -0.44, -11.452], [-5.157, -3.397, -11.433], [-5.15, -9.674, -11.384], [-5.146, -6.508, -11.309], [-5.099, -4.57, -9.616], [-5.107, -8.141, -9.611], [-2.559, -0.89, -9.61], [-1.246, -1.722, -9.55], [-3.866, -1.723, -9.535], [-2.548, -4.574, -9.542], [-1.276, -5.396, -9.505], [-3.807, -8.954, -9.488], [-6.408, -8.96, -9.489], [-3.818, -5.394, -9.496], [-5.113, -0.864, -9.491], [-2.55, -8.131, -9.487], [-2.551, -3.615, -8.331], [-3.832, -2.733, -8.331], [-5.106, -10.837, -8.318], [-1.27, -2.731, -8.339], [-5.106, -3.623, -8.323], [-3.834, -9.944, -8.294], [-5.105, -7.239, -8.288], [-6.383, -9.948, -8.291], [-6.38, -6.354, -8.279], [-3.831, -6.354, -8.283], [-2.554, -10.825, -8.271], [-2.55, -7.223, -8.273], [-5.108, -4.52, -7.036], [-2.551, -0.915, -7.041], [-1.272, -1.813, -7.026], [-3.831, -1.81, -7.026], [-2.551, -4.519, -7.028], [-5.106, -8.142, -7.022], [-5.109, -0.904, -7.008], [-3.832, -9.044, -6.997], [-3.827, -5.423, -7.007], [-1.275, -5.424, -7.004], [-2.554, -8.138, -7.006], [-6.381, -9.044, -6.999], [-5.11, -3.609, -5.751], [-5.107, -10.848, -5.744], [-1.282, -2.713, -5.755], [-2.559, -3.615, -5.747], [-3.835, -2.705, -5.752], [-2.552, -7.229, -5.74], [-3.833, -9.943, -5.735], [-5.111, -7.227, -5.744], [-2.556, -10.846, -5.733], [-6.387, -9.944, -5.734], [-3.833, -6.325, -5.739], [-6.387, -6.325, -5.74], [-2.552, -0.913, -4.472], [-1.275, -1.811, -4.472], [-6.385, -9.034, -4.461], [-3.83, -5.417, -4.467], [-3.831, -1.806, -4.466], [-3.83, -9.03, -4.464], [-1.275, -5.42, -4.469], [-5.111, -8.132, -4.473], [-2.551, -8.128, -4.469], [-5.11, -4.516, -4.475], [-2.552, -4.519, -4.47], [-5.111, -0.909, -4.468], [-1.278, -2.71, -3.194], [-3.832, -9.936, -3.194], [-3.832, -2.71, -3.194], [-6.387, -9.936, -3.194], [-6.387, -6.323, -3.194], [-3.832, -6.323, -3.194], [0.0, 0.0, -3.194], [-2.555, -7.227, -3.194], [-2.555, 0.0, -3.194], [-5.11, -7.227, -3.194], [-5.11, -3.613, -3.194], [-2.555, -3.613, -3.194], [-5.11, -0.903, -1.916], [-2.555, -8.13, -1.916], [-2.555, -0.903, -1.916], [-5.11, -8.13, -1.916], [-5.11, -4.517, -1.916], [-2.555, -4.517, -1.916], [-6.387, -9.033, -1.916], [-1.278, -5.42, -1.916], [-3.832, -9.033, -1.916], [-3.832, -5.42, -1.916], [-3.832, -1.807, -1.916], [-1.278, -1.807, -1.916], [-6.387, -9.936, -0.639], [-6.387, -6.323, -0.639], [-3.832, -9.936, -0.639], [-3.832, -6.323, -0.639], [-3.832, -2.71, -0.639], [-1.278, -2.71, -0.639], [-5.11, -7.227, -0.639], [-5.11, -3.613, -0.639], [-2.555, -7.227, -0.639], [-2.555, -3.613, -0.639], [-2.555, 0.0, -0.639], [0.0, 0.0, -0.639], [-5.11, -8.13, 0.639], [-5.11, -4.517, 0.639], [-2.555, -8.13, 0.639], [-2.555, -4.517, 0.639], [-2.555, -0.903, 0.639], [-5.11, -0.903, 0.639], [-3.832, -5.42, 0.639], [-3.832, -1.807, 0.639], [-1.278, -5.42, 0.639], [-1.278, -1.807, 0.639], [-3.832, -9.033, 0.639], [-6.387, -9.033, 0.639], [-3.832, -6.323, 1.916], [-3.832, -2.71, 1.916], [-6.387, -6.323, 1.916], [-1.278, -2.71, 1.916], [-3.832, -9.936, 1.916], [-6.387, -9.936, 1.916], [-2.555, -3.613, 1.916], [-2.555, 0.0, 1.916], [-5.11, -3.613, 1.916], [0.0, 0.0, 1.916], [-2.555, -7.227, 1.916], [-5.11, -7.227, 1.916], [-2.555, -4.517, 3.194], [-2.555, -0.903, 3.194], [-5.11, -4.517, 3.194], [-5.11, -0.903, 3.194], [-2.555, -8.13, 3.194], [-5.11, -8.13, 3.194], [-1.278, -1.807, 3.194], [-3.832, -9.033, 3.194], [-3.832, -1.807, 3.194], [-6.387, -9.033, 3.194], [-1.278, -5.42, 3.194], [-3.832, -5.42, 3.194], [-3.833, -2.715, 4.469], [-5.108, -7.227, 4.465], [-3.831, -9.938, 4.473], [-6.385, -6.324, 4.468], [-6.388, -9.939, 4.467], [-3.835, -6.323, 4.473], [-1.28, -2.714, 4.473], [-2.555, -7.222, 4.463], [-5.112, -3.612, 4.471], [-5.108, -10.839, 4.468], [-2.554, -10.84, 4.469], [-2.554, -3.615, 4.474], [-5.111, -8.125, 5.742], [-2.555, -8.124, 5.737], [-6.388, -9.03, 5.728], [-5.113, -0.904, 5.747], [-2.557, -4.517, 5.751], [-5.112, -4.513, 5.751], [-3.833, -1.808, 5.741], [-2.555, -0.905, 5.748], [-1.278, -5.417, 5.739], [-3.832, -9.026, 5.74], [-3.834, -5.415, 5.745], [-1.278, -1.809, 5.747], [-6.386, -9.933, 6.998], [-5.11, -7.225, 7.004], [-2.554, -7.224, 7.0], [-6.388, -6.323, 7.01], [-2.556, -10.836, 7.007], [-5.106, -10.836, 7.01], [-3.834, -6.327, 7.025], [-5.11, -3.606, 7.016], [-3.832, -9.937, 7.023], [-2.559, -3.609, 7.017], [-3.834, -2.703, 7.024], [-1.283, -2.71, 7.037], [-6.383, -9.014, 8.259], [-2.556, -8.148, 8.272], [-5.104, -8.144, 8.281], [-3.829, -1.792, 8.291], [-1.278, -5.414, 8.299], [-3.83, -9.036, 8.3], [-5.104, -4.542, 8.299], [-5.108, -0.913, 8.3], [-2.559, -4.54, 8.306], [-3.829, -5.428, 8.301], [-2.55, -0.91, 8.311], [-1.274, -1.806, 8.332], [-6.387, -9.906, 9.474], [-5.122, -7.168, 9.477], [-2.541, -7.18, 9.487], [-6.39, -6.356, 9.508], [-2.526, -10.75, 9.502], [-5.133, -10.745, 9.51], [-3.831, -2.69, 9.521], [-5.085, -3.563, 9.518], [-2.581, -3.56, 9.54], [-1.277, -2.736, 9.578], [-3.829, -9.914, 9.619], [-3.834, -6.363, 9.62], [-3.788, -8.124, 11.314], [-3.792, -5.005, 11.374], [-3.778, -1.911, 11.428], [-1.235, -0.388, 11.442], [-6.361, -9.824, 11.465], [-6.371, -6.741, 11.478], [-1.248, -3.556, 11.484], [-4.608, -6.622, 12.532], [-2.068, -1.975, 12.55], [-4.617, -9.721, 12.554], [-2.071, -5.104, 12.554], [-4.596, -3.502, 12.594], [-2.076, -8.223, 12.605], [-4.618, -0.45, 12.672], [-2.92, -6.636, 13.754], [-5.449, -5.095, 13.754], [-5.463, -1.993, 13.778], [-5.436, -8.197, 13.769], [-2.916, -9.716, 13.783], [-2.908, -3.545, 13.788], [-2.888, -0.451, 13.82], [-3.739, -1.996, 15.018], [-1.186, -0.444, 15.029], [-6.295, -9.731, 15.013], [-3.743, -5.091, 15.003], [-1.186, -3.547, 15.013], [-3.746, -8.181, 15.012], [-6.297, -6.64, 14.996], [-2.029, -5.09, 16.238], [-4.585, -3.543, 16.246], [-2.028, -1.997, 16.256], [-2.031, -8.182, 16.24], [-4.586, -6.634, 16.236], [-4.586, -0.445, 16.253], [-4.586, -9.732, 16.249], [-2.862, -3.545, 17.451], [-5.417, -1.999, 17.453], [-2.863, -0.449, 17.45], [-2.865, -6.633, 17.442], [-5.42, -5.089, 17.445], [-2.865, -9.736, 17.446], [-5.422, -8.182, 17.441], [-6.258, -6.632, 18.644], [-3.702, -5.087, 18.653], [-1.147, -3.544, 18.66], [-6.256, -9.736, 18.644], [-3.702, -8.183, 18.637], [-3.702, -1.997, 18.66], [-1.147, -0.451, 18.65], [-1.988, -5.088, 19.893], [-4.538, -3.544, 19.892], [-1.985, -2.003, 19.895], [-1.989, -8.182, 19.87], [-4.541, -6.632, 19.87], [-4.54, -0.452, 19.882], [-4.543, -9.74, 19.864]]}, "structure_relaxed_in_r2scan": {"lattice_angstrom": [[-5.11, 0.0, 0.0], [-2.555, -10.84, 0.0], [0.565, 2.954, 34.914]], "species": ["Ti", "Ti", "Ti", "Ti", "Ti", "Ti", "Ti", "N", "N", "N", "N", "N", "N", "N", "Ti", "Ti", "Ti", "Ti", "Ti", "Ti", "Ti", "N", "N", "N", "B", "B", "N", "B", "B", "B", "B", "N", "N", "B", "N", "B", "N", "B", "N", "B", "N", "N", "N", "B", "B", "N", "N", "B", "B", "N", "N", "N", "B", "B", "B", "N", "B", "B", "B", "N", "B", "N", "B", "N", "B", "B", "N", "N", "N", "N", "B", "B", "B", "B", "B", "B", "N", "N", "N", "N", "N", "N", "N", "N", "N", "N", "N", "B", "B", "B", "B", "B", "B", "N", "N", "N", "N", "N", "N", "B", "B", "B", "B", "B", "B", "N", "N", "N", "N", "N", "N", "B", "B", "B", "B", "B", "B", "N", "N", "N", "N", "N", "N", "B", "B", "B", "B", "B", "B", "N", "N", "N", "N", "N", "N", "B", "B", "B", "B", "B", "B", "N", "N", "N", "N", "N", "N", "B", "B", "B", "B", "B", "B", "N", "B", "N", "N", "N", "N", "N", "B", "B", "B", "B", "B", "N", "N", "B", "N", "N", "N", "B", "N", "B", "B", "B", "B", "N", "B", "B", "N", "B", "B", "N", "B", "N", "B", "N", "N", "B", "N", "N", "B", "B", "B", "N", "N", "N", "B", "N", "B", "N", "B", "B", "N", "B", "B", "N", "B", "B", "N", "N", "N", "Ti", "Ti", "Ti", "Ti", "Ti", "Ti", "Ti", "N", "N", "N", "N", "N", "N", "N", "Ti", "Ti", "Ti", "Ti", "Ti", "Ti", "Ti", "N", "N", "N", "N", "N", "N", "N", "Ti", "Ti", "Ti", "Ti", "Ti", "Ti", "Ti", "N", "N", "N", "N", "N", "N", "N", "Ti", "Ti", "Ti", "Ti", "Ti", "Ti", "Ti", "N", "N", "N", "N", "N", "N", "N"], "cartesian_positions_angstrom": [[-0.91, -1.884, -13.817], [-3.468, -9.621, -13.821], [-3.464, -0.3, -13.777], [-3.463, -3.403, -13.772], [-6.007, -4.97, -13.787], [-6.016, -8.052, -13.769], [-3.48, -6.499, -13.794], [-4.32, -1.845, -12.649], [-6.874, -9.607, -12.633], [-1.744, -6.535, -12.61], [-1.735, -0.293, -12.556], [-1.731, -3.402, -12.556], [-4.303, -4.964, -12.552], [-4.304, -8.055, -12.538], [-2.598, -1.831, -11.471], [-2.561, -5.021, -11.522], [-2.576, -8.098, -11.462], [-5.129, -0.322, -11.437], [-5.144, -3.332, -11.457], [-5.17, -9.565, -11.384], [-5.162, -6.434, -11.322], [-5.103, -4.568, -9.619], [-5.11, -8.156, -9.632], [-2.557, -0.901, -9.616], [-1.23, -1.724, -9.557], [-3.878, -1.724, -9.537], [-2.554, -4.55, -9.533], [-1.296, -5.37, -9.509], [-3.803, -8.956, -9.481], [-6.424, -8.956, -9.481], [-3.809, -5.373, -9.495], [-5.113, -0.852, -9.474], [-2.56, -8.127, -9.468], [-2.554, -3.599, -8.338], [-3.837, -2.723, -8.326], [-5.112, -10.835, -8.325], [-1.271, -2.72, -8.337], [-5.11, -3.615, -8.323], [-3.842, -9.937, -8.295], [-5.112, -7.226, -8.305], [-6.382, -9.936, -8.288], [-6.384, -6.339, -8.294], [-3.838, -6.34, -8.294], [-2.556, -10.807, -8.271], [-2.557, -7.204, -8.278], [-5.108, -4.517, -7.033], [-2.556, -0.908, -7.041], [-1.274, -1.805, -7.035], [-3.836, -1.806, -7.031], [-2.558, -4.511, -7.028], [-5.11, -8.13, -7.025], [-5.111, -0.9, -7.003], [-3.834, -9.031, -7.008], [-3.832, -5.416, -7.015], [-1.28, -5.411, -7.016], [-2.557, -8.126, -7.0], [-6.388, -9.028, -7.004], [-5.114, -3.608, -5.753], [-5.111, -10.843, -5.751], [-1.282, -2.706, -5.753], [-2.556, -3.614, -5.751], [-3.834, -2.709, -5.751], [-2.554, -7.222, -5.739], [-3.836, -9.937, -5.738], [-5.113, -7.218, -5.748], [-2.557, -10.84, -5.737], [-6.387, -9.938, -5.737], [-3.834, -6.321, -5.74], [-6.388, -6.315, -5.739], [-2.556, -0.906, -4.473], [-1.276, -1.804, -4.47], [-6.388, -9.03, -4.464], [-3.835, -5.417, -4.467], [-3.835, -1.805, -4.47], [-3.833, -9.029, -4.465], [-1.276, -5.413, -4.465], [-5.111, -8.126, -4.473], [-2.555, -8.124, -4.467], [-5.109, -4.512, -4.473], [-2.557, -4.518, -4.469], [-5.111, -0.901, -4.467], [-1.278, -2.71, -3.194], [-3.832, -9.936, -3.194], [-3.832, -2.71, -3.194], [-6.387, -9.936, -3.194], [-6.387, -6.323, -3.194], [-3.832, -6.323, -3.194], [0.0, 0.0, -3.194], [-2.555, -7.227, -3.194], [-2.555, 0.0, -3.194], [-5.11, -7.227, -3.194], [-5.11, -3.613, -3.194], [-2.555, -3.613, -3.194], [-5.11, -0.903, -1.916], [-2.555, -8.13, -1.916], [-2.555, -0.903, -1.916], [-5.11, -8.13, -1.916], [-5.11, -4.517, -1.916], [-2.555, -4.517, -1.916], [-6.387, -9.033, -1.916], [-1.278, -5.42, -1.916], [-3.832, -9.033, -1.916], [-3.832, -5.42, -1.916], [-3.832, -1.807, -1.916], [-1.278, -1.807, -1.916], [-6.387, -9.936, -0.639], [-6.387, -6.323, -0.639], [-3.832, -9.936, -0.639], [-3.832, -6.323, -0.639], [-3.832, -2.71, -0.639], [-1.278, -2.71, -0.639], [-5.11, -7.227, -0.639], [-5.11, -3.613, -0.639], [-2.555, -7.227, -0.639], [-2.555, -3.613, -0.639], [-2.555, 0.0, -0.639], [0.0, 0.0, -0.639], [-5.11, -8.13, 0.639], [-5.11, -4.517, 0.639], [-2.555, -8.13, 0.639], [-2.555, -4.517, 0.639], [-2.555, -0.903, 0.639], [-5.11, -0.903, 0.639], [-3.832, -5.42, 0.639], [-3.832, -1.807, 0.639], [-1.278, -5.42, 0.639], [-1.278, -1.807, 0.639], [-3.832, -9.033, 0.639], [-6.387, -9.033, 0.639], [-3.832, -6.323, 1.916], [-3.832, -2.71, 1.916], [-6.387, -6.323, 1.916], [-1.278, -2.71, 1.916], [-3.832, -9.936, 1.916], [-6.387, -9.936, 1.916], [-2.555, -3.613, 1.916], [-2.555, 0.0, 1.916], [-5.11, -3.613, 1.916], [0.0, 0.0, 1.916], [-2.555, -7.227, 1.916], [-5.11, -7.227, 1.916], [-2.555, -4.517, 3.194], [-2.555, -0.903, 3.194], [-5.11, -4.517, 3.194], [-5.11, -0.903, 3.194], [-2.555, -8.13, 3.194], [-5.11, -8.13, 3.194], [-1.278, -1.807, 3.194], [-3.832, -9.033, 3.194], [-3.832, -1.807, 3.194], [-6.387, -9.033, 3.194], [-1.278, -5.42, 3.194], [-3.832, -5.42, 3.194], [-3.835, -2.709, 4.468], [-5.111, -7.225, 4.468], [-3.834, -9.939, 4.471], [-6.39, -6.324, 4.469], [-6.389, -9.935, 4.466], [-3.834, -6.322, 4.474], [-1.278, -2.715, 4.47], [-2.558, -7.227, 4.469], [-5.11, -3.614, 4.472], [-5.112, -10.841, 4.469], [-2.555, -10.841, 4.469], [-2.559, -3.613, 4.474], [-5.109, -8.126, 5.743], [-2.562, -8.128, 5.746], [-6.39, -9.028, 5.734], [-5.116, -0.91, 5.746], [-2.559, -4.519, 5.756], [-5.115, -4.516, 5.756], [-3.833, -1.811, 5.743], [-2.555, -0.905, 5.748], [-1.281, -5.422, 5.751], [-3.836, -9.031, 5.745], [-3.837, -5.416, 5.752], [-1.283, -1.816, 5.751], [-6.394, -9.93, 7.0], [-5.115, -7.219, 7.013], [-2.558, -7.217, 7.013], [-6.392, -6.315, 7.028], [-2.559, -10.838, 7.011], [-5.112, -10.832, 7.013], [-3.837, -6.323, 7.035], [-5.113, -3.608, 7.032], [-3.833, -9.935, 7.029], [-2.566, -3.609, 7.033], [-3.839, -2.705, 7.016], [-1.284, -2.713, 7.046], [-6.39, -9.002, 8.27], [-2.562, -8.137, 8.29], [-5.108, -8.137, 8.293], [-3.835, -1.774, 8.285], [-1.282, -5.397, 8.332], [-3.834, -9.024, 8.304], [-5.109, -4.524, 8.326], [-5.118, -0.903, 8.297], [-2.569, -4.526, 8.334], [-3.84, -5.417, 8.32], [-2.553, -0.896, 8.305], [-1.284, -1.798, 8.334], [-6.393, -9.919, 9.459], [-5.145, -7.174, 9.488], [-2.536, -7.173, 9.496], [-6.395, -6.35, 9.52], [-2.522, -10.758, 9.489], [-5.155, -10.756, 9.496], [-3.844, -2.661, 9.494], [-5.083, -3.54, 9.545], [-2.609, -3.533, 9.567], [-1.286, -2.712, 9.604], [-3.84, -9.954, 9.622], [-3.844, -6.388, 9.637], [-3.788, -8.135, 11.324], [-3.811, -5.033, 11.448], [-3.804, -1.987, 11.444], [-1.225, -0.402, 11.403], [-6.375, -9.781, 11.45], [-6.387, -6.712, 11.516], [-1.246, -3.564, 11.486], [-4.647, -6.66, 12.553], [-2.099, -1.977, 12.548], [-4.648, -9.742, 12.541], [-2.106, -5.108, 12.57], [-4.626, -3.528, 12.627], [-2.087, -8.214, 12.621], [-4.626, -0.456, 12.64], [-2.934, -6.659, 13.794], [-5.477, -5.082, 13.769], [-5.484, -1.996, 13.766], [-5.462, -8.192, 13.799], [-2.925, -9.742, 13.761], [-2.932, -3.572, 13.812], [-2.929, -0.458, 13.833], [-3.779, -1.998, 15.029], [-1.218, -0.452, 15.022], [-6.334, -9.741, 15.023], [-3.777, -5.107, 15.033], [-1.222, -3.544, 15.026], [-3.772, -8.199, 15.023], [-6.33, -6.646, 15.024], [-2.063, -5.1, 16.27], [-4.63, -3.539, 16.25], [-2.06, -2.009, 16.28], [-2.075, -8.209, 16.253], [-4.629, -6.642, 16.262], [-4.632, -0.452, 16.261], [-4.616, -9.736, 16.259], [-2.909, -3.552, 17.458], [-5.465, -2.005, 17.462], [-2.915, -0.448, 17.457], [-2.908, -6.652, 17.454], [-5.464, -5.094, 17.454], [-2.911, -9.747, 17.465], [-5.468, -8.194, 17.45], [-6.299, -6.647, 18.651], [-3.76, -5.088, 18.648], [-1.193, -3.553, 18.657], [-6.303, -9.737, 18.657], [-3.752, -8.195, 18.648], [-3.763, -2.006, 18.653], [-1.2, -0.464, 18.647], [-2.046, -5.096, 19.891], [-4.607, -3.555, 19.899], [-2.048, -2.001, 19.888], [-2.045, -8.192, 19.886], [-4.604, -6.646, 19.892], [-4.599, -0.46, 19.887], [-4.604, -9.738, 19.88]]}}, {"contact_face": "(110)", "contact_strains_percent": [4.6, 4.6], "area_angstrom2": 27.7, "formula": "B42N58Ti16", "electron_barrier_eV": 2.55, "hole_barrier_eV": 3.23, "interface_energy_J_per_m2": 3.85, "k_mesh": [6, 4, 1], "largest_force_eV_per_angstrom": 0.251, "relaxation_settled": true, "thickest_mixed_layer_angstrom": 0.0, "contact_atoms": 32, "contact_atoms_over_3.6_angstrom_from_the_semiconductors": 22, "structure_from_the_learned_potential": {"lattice_angstrom": [[2.555, 3.613, 0.0], [-5.11, 3.613, 0.0], [1.283, 0.012, 31.483]], "species": ["Ti", "N", "N", "Ti", "Ti", "Ti", "N", "N", "Ti", "N", "B", "N", "N", "N", "B", "B", "N", "B", "N", "B", "N", "B", "B", "N", "N", "N", "B", "B", "B", "N", "B", "B", "N", "N", "N", "N", "N", "B", "B", "B", "N", "N", "N", "B", "B", "B", "N", "N", "N", "B", "B", "B", "N", "N", "N", "B", "B", "B", "N", "N", "N", "B", "B", "B", "N", "N", "N", "B", "B", "B", "N", "N", "B", "B", "B", "N", "B", "B", "N", "N", "N", "B", "B", "B", "N", "N", "B", "N", "B", "B", "N", "N", "N", "B", "N", "Ti", "N", "N", "Ti", "Ti", "Ti", "N", "N", "Ti", "N", "N", "Ti", "Ti", "N", "N", "Ti", "Ti", "N", "N", "Ti", "Ti"], "cartesian_positions_angstrom": [[-1.233, 4.985, -12.945], [-2.504, 3.182, -12.847], [0.05, 1.378, -12.732], [1.33, 3.174, -12.669], [-1.341, 2.341, -11.442], [-3.675, 4.014, -11.428], [0.016, 4.113, -11.388], [-2.458, 5.869, -11.363], [-1.178, 5.006, -10.18], [-2.517, 3.096, -9.897], [-2.584, 3.637, -8.392], [-3.857, 4.482, -8.304], [1.272, 4.424, -8.3], [-1.251, 4.463, -8.24], [0.002, 0.185, -8.063], [0.026, 3.767, -8.01], [-2.559, 2.688, -7.072], [-3.834, 5.393, -7.059], [-2.556, 6.291, -7.055], [-1.295, 1.806, -7.042], [-0.007, 2.671, -7.032], [-1.271, 5.416, -7.012], [-2.559, 3.603, -5.762], [-3.834, 4.504, -5.749], [-1.283, 0.895, -5.742], [-1.283, 4.507, -5.735], [-0.002, -0.007, -5.72], [-0.004, 3.614, -5.708], [1.274, 1.797, -4.47], [-2.56, 2.702, -4.482], [-1.278, 5.414, -4.463], [-1.282, 1.805, -4.465], [-2.559, 6.309, -4.47], [-0.004, 2.703, -4.471], [-1.278, 4.517, -3.194], [-3.832, 4.517, -3.194], [-1.278, 0.903, -3.194], [-2.555, 3.613, -3.194], [-5.11, 3.613, -3.194], [0.0, 3.613, -3.194], [-2.555, 2.71, -1.916], [-2.555, 6.323, -1.916], [0.0, 2.71, -1.916], [-1.278, 5.42, -1.916], [1.278, 1.807, -1.916], [-1.278, 1.807, -1.916], [-1.278, 4.517, -0.639], [-3.832, 4.517, -0.639], [-1.278, 0.903, -0.639], [-2.555, 3.613, -0.639], [0.0, 0.0, -0.639], [0.0, 3.613, -0.639], [-2.555, 2.71, 0.639], [-2.555, 6.323, 0.639], [0.0, 2.71, 0.639], [-1.278, 5.42, 0.639], [-3.832, 5.42, 0.639], [-1.278, 1.807, 0.639], [-1.278, 4.517, 1.916], [-3.832, 4.517, 1.916], [-1.278, 0.903, 1.916], [-2.555, 3.613, 1.916], [-5.11, 3.613, 1.916], [0.0, 3.613, 1.916], [-2.555, 2.71, 3.194], [-2.555, 6.323, 3.194], [0.0, 2.71, 3.194], [-1.278, 5.42, 3.194], [1.278, 1.807, 3.194], [-1.278, 1.807, 3.194], [-1.275, 4.508, 4.472], [-1.279, 0.9, 4.474], [-2.556, 3.615, 4.458], [-0.001, 0.0, 4.46], [0.005, 3.607, 4.467], [-3.833, 4.51, 4.484], [-1.277, 5.426, 5.703], [-1.278, 1.81, 5.722], [-2.56, 2.711, 5.74], [-2.552, 6.325, 5.735], [0.004, 2.701, 5.746], [1.283, 1.802, 5.761], [0.011, 0.009, 7.014], [-2.564, 3.631, 7.035], [-1.274, 4.492, 7.033], [1.284, 4.497, 7.052], [0.01, 3.6, 7.054], [-3.83, 4.506, 7.071], [-1.246, 5.594, 8.004], [-1.271, 2.006, 8.054], [-2.53, 6.278, 8.238], [-2.554, 2.636, 8.291], [-0.02, 2.684, 8.297], [1.252, 1.839, 8.389], [-3.792, 4.917, 9.892], [-2.448, 6.828, 10.176], [1.379, 4.074, 11.36], [-1.255, 5.933, 11.384], [0.163, 2.222, 11.423], [-2.614, 4.163, 11.437], [0.057, 4.992, 12.666], [-1.224, 3.199, 12.726], [-3.778, 5.002, 12.842], [-2.507, 6.802, 12.94], [-1.199, 5.886, 14.287], [1.305, 4.117, 14.284], [0.038, 2.304, 14.267], [-2.491, 4.091, 14.28], [-3.779, 5.001, 15.746], [-1.224, 3.194, 15.731], [0.048, 5.002, 15.706], [-2.506, 6.808, 15.774], [1.356, 4.08, 17.19], [-1.249, 5.924, 17.194], [-2.518, 4.112, 17.212], [0.065, 2.283, 17.2]]}, "structure_relaxed_in_r2scan": {"lattice_angstrom": [[2.555, 3.613, 0.0], [-5.11, 3.613, 0.0], [1.274, 0.007, 31.436]], "species": ["Ti", "N", "N", "Ti", "Ti", "Ti", "N", "N", "Ti", "N", "B", "N", "N", "N", "B", "B", "N", "B", "N", "B", "N", "B", "B", "N", "N", "N", "B", "B", "B", "N", "B", "B", "N", "N", "N", "N", "N", "B", "B", "B", "N", "N", "N", "B", "B", "B", "N", "N", "N", "B", "B", "B", "N", "N", "N", "B", "B", "B", "N", "N", "N", "B", "B", "B", "N", "N", "N", "B", "B", "B", "N", "N", "B", "B", "B", "N", "B", "B", "N", "N", "N", "B", "B", "B", "N", "N", "B", "N", "B", "B", "N", "N", "N", "B", "N", "Ti", "N", "N", "Ti", "Ti", "Ti", "N", "N", "Ti", "N", "N", "Ti", "Ti", "N", "N", "Ti", "Ti", "N", "N", "Ti", "Ti"], "cartesian_positions_angstrom": [[-1.212, 5.005, -12.95], [-2.484, 3.198, -12.848], [0.063, 1.396, -12.708], [1.344, 3.195, -12.677], [-1.333, 2.356, -11.431], [-3.649, 4.022, -11.411], [0.034, 4.122, -11.38], [-2.451, 5.886, -11.346], [-1.153, 5.032, -10.184], [-2.517, 3.101, -9.869], [-2.575, 3.65, -8.396], [-3.861, 4.489, -8.301], [1.277, 4.444, -8.279], [-1.252, 4.477, -8.236], [0.004, 0.188, -8.066], [0.027, 3.778, -8.028], [-2.554, 2.697, -7.058], [-3.827, 5.406, -7.072], [-2.555, 6.302, -7.044], [-1.292, 1.827, -7.056], [0.002, 2.686, -7.033], [-1.267, 5.436, -7.031], [-2.552, 3.616, -5.772], [-3.826, 4.52, -5.744], [-1.28, 0.907, -5.736], [-1.273, 4.522, -5.738], [0.005, 0.015, -5.729], [-0.001, 3.618, -5.712], [1.283, 1.806, -4.47], [-2.556, 2.714, -4.48], [-1.275, 5.424, -4.468], [-1.282, 1.812, -4.466], [-2.553, 6.326, -4.476], [0.002, 2.704, -4.466], [-1.278, 4.517, -3.194], [-3.832, 4.517, -3.194], [-1.278, 0.903, -3.194], [-2.555, 3.613, -3.194], [-5.11, 3.613, -3.194], [0.0, 3.613, -3.194], [-2.555, 2.71, -1.916], [-2.555, 6.323, -1.916], [0.0, 2.71, -1.916], [-1.278, 5.42, -1.916], [1.278, 1.807, -1.916], [-1.278, 1.807, -1.916], [-1.278, 4.517, -0.639], [-3.832, 4.517, -0.639], [-1.278, 0.903, -0.639], [-2.555, 3.613, -0.639], [0.0, 0.0, -0.639], [0.0, 3.613, -0.639], [-2.555, 2.71, 0.639], [-2.555, 6.323, 0.639], [0.0, 2.71, 0.639], [-1.278, 5.42, 0.639], [-3.832, 5.42, 0.639], [-1.278, 1.807, 0.639], [-1.278, 4.517, 1.916], [-3.832, 4.517, 1.916], [-1.278, 0.903, 1.916], [-2.555, 3.613, 1.916], [-5.11, 3.613, 1.916], [0.0, 3.613, 1.916], [-2.555, 2.71, 3.194], [-2.555, 6.323, 3.194], [0.0, 2.71, 3.194], [-1.278, 5.42, 3.194], [1.278, 1.807, 3.194], [-1.278, 1.807, 3.194], [-1.279, 4.513, 4.467], [-1.278, 0.899, 4.474], [-2.558, 3.612, 4.472], [0.002, 0.0, 4.469], [0.0, 3.609, 4.473], [-3.831, 4.515, 4.476], [-1.282, 5.424, 5.717], [-1.27, 1.817, 5.727], [-2.557, 2.706, 5.742], [-2.56, 6.322, 5.737], [0.006, 2.713, 5.749], [1.275, 1.799, 5.773], [0.011, 0.015, 7.028], [-2.574, 3.631, 7.06], [-1.279, 4.492, 7.037], [1.281, 4.498, 7.05], [0.007, 3.603, 7.076], [-3.834, 4.504, 7.066], [-1.251, 5.586, 8.029], [-1.271, 1.998, 8.074], [-2.531, 6.285, 8.236], [-2.556, 2.636, 8.284], [-0.028, 2.69, 8.307], [1.254, 1.852, 8.395], [-3.797, 4.917, 9.866], [-2.433, 6.846, 10.182], [1.379, 4.087, 11.344], [-1.246, 5.936, 11.378], [0.181, 2.222, 11.409], [-2.613, 4.17, 11.429], [0.064, 5.009, 12.675], [-1.217, 3.21, 12.706], [-3.764, 5.012, 12.847], [-2.492, 6.818, 12.948], [-1.192, 5.894, 14.255], [1.315, 4.126, 14.252], [0.052, 2.304, 14.215], [-2.491, 4.104, 14.262], [-3.768, 5.008, 15.746], [-1.214, 3.202, 15.689], [0.062, 5.009, 15.686], [-2.493, 6.815, 15.749], [1.363, 4.087, 17.179], [-1.24, 5.933, 17.182], [-2.503, 4.11, 17.219], [0.064, 2.297, 17.172]]}}], "notes_on_the_results": {"notes": ["the search could add or remove atoms at the chemical potentials given, as if from a reservoir, and the interface energy includes what that gained; had the two crystals been their only source, with pure elements left over, the same cells would give 4.45 J/m², or less if those elements reacted in turn"]}, "run_times": ["structure search with the learned potential PET-MAD, 6 runs (116 to 269 atoms): 950 to 1,419 s each on 16 vCPUs (AMD EPYC).", "r²SCAN relaxation in our DFT code, 4 runs (116 to 269 atoms): 152 to 584 s each on 16 vCPUs (AMD EPYC, Intel Xeon).", "r²SCAN single point in our DFT code (154 atoms): 378 s on 16 vCPUs (AMD EPYC).", "r²SCAN single point in our DFT code, 3 runs (116 to 269 atoms): 68 to 274 s each on 16 vCPUs (AMD EPYC)."]}